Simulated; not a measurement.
{"formula": "MgMnNi2C", "space_group": "P4/mmm", "property": "Bader charges", "method": {"name": "r²SCAN, with Bader's analysis of the density", "program": "our DFT code", "known_error": "In our tests on over 100 crystals, our DFT code's and VASP's mean charges of an element differed by 0.01 e in the median, and by about 0.3 e at most, in perchlorates, where our DFT code's match a calculation with all the electrons."}, "notes": ["A Bader charge is not an oxidation state: in a salt it's usually smaller, and in an alloy it also counts how the atoms share the space.", "Our own script averages the atoms' charges, and gives any maximum of the density on a bond between two like atoms of a non-metal or metalloid to those atoms.", "Electrons between the atoms, as in an electride, count as an atom's unless the density has a maximum there.", "The remaining notes are on the crystal's structure and ground state.", "r²SCAN can give a metal moments that are too large, or that the real one lacks, and can choose the wrong order."], "structure": {"cell": {"a": 3.862, "c": 3.829}, "sites": [["Mg", "1a", 0, 0, 0], ["Mn", "1c", 0.5, 0.5, 0], ["Ni", "2e", 0, 0.5, 0.5], ["C", "1d", 0.5, 0.5, 0.5]], "relaxed_in": "r²SCAN", "starting_structure": "a calculated one from the Alexandria database"}, "values": {"mean_charges_e": {"Mg": 1.57, "Mn": 0.39, "Ni": -0.32, "C": -1.32}, "mean_basin_volumes_Å3": {"Mg": 5.5, "Mn": 13.3, "Ni": 14.6, "C": 9.2}}, "ground_state": {"method": "r²SCAN", "program": "our DFT code", "energy_above_hull_meV_per_atom": 80, "magnetic_order": "antiferromagnetic"}, "run_times": {"this_property": ["Our DFT code, r²SCAN single point with Bader charges (10 atoms, 784 k-points, spin-polarised): 56 s on 4 vCPUs (AMD EPYC)."]}}